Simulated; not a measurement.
{"property": "XPS core-level shifts at a defect", "host": "crystalline InGaZnO₄, with Ga and Zn ordered in rows", "formula": "InGaZnO4", "space_group": "P2/m", "defect": "Hf on a site of In next to an interstitial F", "symbol": "Hf_In–F_i(0)", "charge": 0, "series": ["Core-level shifts of Hf in crystalline InGaZnO₄, with Ga and Zn ordered in rows", "Core-level shifts of F in crystalline InGaZnO₄, with Ga and Zn ordered in rows", "Core-level shifts of the host's atoms around a guest on a site of In next to an interstitial F in crystalline InGaZnO₄, with Ga and Zn ordered in rows"], "method": "Every value is calculated by DFT, and not measured, in the plane-wave PAW program VASP 6.6.1. The cell has 168 sites, on a lattice from r²SCAN in our DFT code, with one mean-value k-point, a cutoff of 410 eV, a finer grid for the density than usual and the PAW files F, Ga_d_GW, Hf_sv_GW, In_d, O and Zn. The start is the lowest state of this charge in an earlier search of many sites, shapes and spins, in r²SCAN and HSE06. Its relaxation is in the meta-GGA r²SCAN, as a closed shell. That state's bonds, charges and core levels are used to choose at most three atoms, within 5.5 Å of the defect. On that structure, r²SCAN, the screened hybrid HSE06 and the GGA PBEsol give each one's binding energy as the difference of two total energies (ΔSCF), without and with a whole core hole. Its electron leaves the cell, the valence electrons relax, and the atoms and the other core electrons are held. The hole has no spin, and there is no spin–orbit coupling. Such an energy holds a constant of the PAW file, so only its shift is given, from a reference in the same supercell. Our own code aligns each cell with the perfect one by its far atoms' core levels, and takes out the potential of a charged defect's images, as Kumagai and Oba's point charges (Phys. Rev. B 89, 195205) in the crystal's calculated static permittivity. Bader charges are from critic2, with the smooth valence density summed in the whole density's basins, so they can differ from all-electron ones. The warm-ups start from neutral atoms' density, which in a charged cell draws a harmless warning from VASP's mixer (BRMIX).", "definitions": "A positive shift is to a higher binding energy. It's that between two peaks of one sample, with one Fermi level, in the limit of few defects. A defect that moves the Fermi level also moves all the peaks together, which isn't counted. A charged defect's own potential is counted, with no screening by free carriers or by a nearby defect of the other sign. The initial-state part is from the Kohn–Sham core level in the ground state, and the screening part is the rest, which is negative where the electrons screen the hole better than at the reference. The final state is the one that an SCF with a closed shell reached, and there are no satellites, widths or intensities. Few atoms lie beside a dilute defect, so a shift doesn't show that its peak could be seen. A small v is a vacancy.", "lab_check": "This method missed its lab check, whose mark was a mean miss of 25%. On 36 shifts of a host's atom with one or two known bonds changed, r²SCAN's mean miss was 0.63 eV, or 56% of the measured shifts' mean size (59% in HSE06 and 52% in PBEsol). Of the 34 that were measured at 0.3 eV or more, it gave 33 the right sign and 1 almost no shift, but it gave the smaller shift of Si–H in silicon the wrong sign. All are lines of O, C, Si, Ge or As, so no metal's line was checked, and none was measured at a lone defect in a bulk crystal. They are of the same bond at a surface, at an interface or in a film, where its strain, screening and charge differ. Our shift was too large in 13 of the 14 where our defect was charged (mostly O–H), and too small in 15 of the 22 where it was neutral. On 6 shifts between two forms of a guest, mostly in heavily doped or implanted samples, r²SCAN's mean miss was 2.55 eV (89%), with every sign right. Most of that miss is from two shifts in SiO₂ between forms of opposite charge, which it made about 2.5 times too large.", "known_error": "In our tests in r²SCAN, a cell about twice as large moved 35 shifts at 16 charged defects by a mean 0.02 eV (1.5% of their mean size) and at most 0.08, and 12 shifts at 6 neutral ones by a mean 0.04 eV (6%) and at most 0.15, at a deep defect in silicon. A cutoff of 600 eV with harder PAW files for the light elements moved 20 shifts by a mean 0.01 eV (0.7%). Like atoms' core levels in the perfect cells differ by up to 0.04 eV, and mostly by under 0.01, so a shift of under 0.1 eV means little. Searching 61 defects again, with three times the random moves, found a lower state at 7 of their 183 stable charges (4%).", "notes": ["A list of an atom's neighbours stops at twelve or fourteen, and may skip mere contacts, so more atoms can lie within its range of lengths.", "In our tests on a few gas molecules, this PAW file for Hf, with its frozen core, made Hf 4f shifts from the HfO₂ molecule's line about 0.3 eV (19%) larger than all-electron ΔSCF's in PySCF."], "lines": [{"line": "Hf 4f", "atom": "Hf1", "which": "the defect's own Hf", "neighbours_in_r²SCAN": "7 O at 2.12 to 2.31 Å and 1 F at 2.20 Å", "Bader_charge_in_r²SCAN_e": 2.67, "against": "the line of Hf_Ga(+1) in the same crystal", "shift_eV": {"r²SCAN": 0.12, "HSE06": 0.08, "PBEsol": 0.09}, "agreement_between_methods": "The three methods don't settle the sign, as at least one is within 0.1 eV of zero. They span 0.04 eV.", "parts_in_r²SCAN_eV": {"initial_state": 0.23, "screening": -0.11}, "alignment_and_images_included_in_r²SCAN_eV": -0.33, "reference_sites_in_r²SCAN": [{"neighbours": "5 O at 1.95 to 2.18 Å", "Bader_charge_e": 2.54}]}, {"line": "F 1s", "atom": "F2", "which": "the defect's own F", "neighbours_in_r²SCAN": "1 Hf at 2.20 Å, 7 O at 2.27 to 2.69 Å, 2 Zn at 2.29 Å, 1 Ga at 2.32 Å and 2 In at 2.54 to 2.55 Å", "Bader_charge_in_r²SCAN_e": -0.81, "against": "the line of F_O(+1) in the same crystal", "shift_eV": {"r²SCAN": -2.03, "HSE06": -2.08, "PBEsol": -1.8}, "agreement_between_methods": "The three methods agree on the sign. They span 0.28 eV, or 14% of their mean size.", "parts_in_r²SCAN_eV": {"initial_state": -2.2, "screening": 0.17}, "alignment_and_images_included_in_r²SCAN_eV": -0.25, "reference_sites_in_r²SCAN": [{"neighbours": "1 Zn at 2.15 Å, 3 In at 2.29 to 2.31 Å and 1 O at 2.78 Å", "Bader_charge_e": -0.81}]}, {"line": "O 1s", "atom": "O3", "which": "the O whose bonds the defect changes most, or one of several such, which is on or near a site of its own, 2.1 Å from the nearest part of the defect", "neighbours_in_r²SCAN": "1 Zn at 2.03 Å, 2 In at 2.05 to 2.21 Å, 1 Hf at 2.12 Å and 1 F at 2.27 Å", "Bader_charge_in_r²SCAN_e": -1.28, "against": "the line of O on the same kind of site in the perfect crystal", "shift_eV": {"r²SCAN": -0.31, "HSE06": -0.31, "PBEsol": -0.27}, "shift_from_the_mean_line_of_all_its_sites_eV": {"r²SCAN": -0.54, "HSE06": -0.55, "PBEsol": -0.51}, "agreement_between_methods": "The three methods agree on the sign. They span 0.04 eV, or 13% of their mean size.", "parts_in_r²SCAN_eV": {"initial_state": -0.46, "screening": 0.15}, "alignment_and_images_included_in_r²SCAN_eV": 0.01, "reference_sites_in_r²SCAN": [{"share": 0.25, "neighbours": "2 Ga at 1.88 to 2.15 Å and 2 Zn at 1.97 to 1.98 Å", "Bader_charge_e": -1.3, "shift_from_the_mean_eV": 0.07}, {"share": 0.25, "neighbours": "2 Ga at 1.89 to 1.90 Å and 2 Zn at 1.99 to 2.34 Å", "Bader_charge_e": -1.3, "shift_from_the_mean_eV": 0.27}, {"is_this_atom's": true, "share": 0.25, "neighbours": "1 Zn at 1.98 Å and 3 In at 2.15 to 2.17 Å", "Bader_charge_e": -1.28, "shift_from_the_mean_eV": -0.24}, {"share": 0.25, "neighbours": "1 Ga at 1.94 Å and 3 In at 2.21 to 2.23 Å", "Bader_charge_e": -1.3, "shift_from_the_mean_eV": -0.1}]}], "structure_in_r²SCAN": {"shape": "One Hf lies 0.53 Å from a 6-fold site of In, with 7 O at 2.12 to 2.31 Å and 1 F at 2.20 Å. One F lies between the sites, with 1 Hf at 2.20 Å, 6 O at 2.27 to 2.55 Å, 2 Zn at 2.29 Å, 1 Ga at 2.32 Å and 2 In at 2.54 to 2.55 Å. Those two atoms are 2.20 Å apart. The site of In that holds Hf is of kind 1 of 2, which has 6 O at 2.17 to 2.23 Å in the perfect crystal.", "largest_force_eV_per_Å": 0.03, "triplet_above_the_closed_shell_at_this_structure_and_k_point_eV": 2.63, "nearest_and_most_shifted_atoms": {"columns": "atom, x, y and z (Å from the defect's middle), Bader charge (e), and initial-state shift (eV; F 1s, Ga 2p, Hf 4f, In 3d, O 1s and Zn 2p) from its own site in the perfect crystal, or for one of the defect's own atoms from its reference", "rows": ["Hf1 -0.795 -0.458 0.604 +2.67 +0.23", "F2 0.795 0.458 -0.604 -0.81 -2.20", "O3 0.874 -1.683 0.133 -1.28 -0.46", "O4 -1.015 1.604 0.133 -1.27 -0.44", "O5 -2.587 -1.492 0.021 -1.32 -0.14", "O6 -0.883 -2.225 2.011 -1.30 -0.25", "O7 -2.376 0.359 2.005 -1.30 -0.21", "O8 2.681 1.561 0.057 -1.28 -0.37", "O9 0.709 0.416 2.084 -1.32 +0.13", "Zn10 0.842 -1.436 -1.884 +1.37 -0.08", "Zn11 -0.829 1.453 -1.881 +1.36 -0.08", "O12 -0.998 -0.572 -1.699 -1.31 -0.19", "Ga13 2.474 1.442 -1.858 +1.95 +0.00", "O14 2.576 -0.446 -2.171 -1.30 -0.14", "In15 2.472 -0.469 1.068 +1.96 +0.17", "O16 0.889 2.468 -2.164 -1.30 -0.14", "O17 0.673 -1.435 -4.094 -1.30 +0.36", "O18 -0.910 1.306 -4.097 -1.30 +0.36", "In19 4.182 2.431 1.235 +1.94 -0.27", "Ga20 -0.876 -0.503 -4.568 +1.89 +0.31", "O21 -2.415 -1.395 -4.023 -1.30 +0.42"]}, "references": {"F_O(+1)": "One F lies on a 4-fold site of O, with 1 Zn at 2.15 Å, 3 In at 2.29 to 2.31 Å and 1 O at 2.78 Å. The site of O that holds F is of kind 3 of 4, which has 1 Zn at 1.98 Å and 3 In at 2.15 to 2.17 Å in the perfect crystal.", "Hf_Ga(+1)": "One Hf lies on a 5-fold site of Ga, with 5 O at 1.95 to 2.18 Å."}, "primitive_cell_Å": ["6.6346 0.0248 0.0275", "-1.6479 2.8543 0.0000", "1.6985 0.9806 8.6074"], "supercell_matrix": [[-2, -3, 1], [0, 3, -1], [-1, -3, -1]], "nearest_image_Å": 13.2}, "run_times": ["r²SCAN relaxation in VASP, with core levels and a triplet's single point, 3 runs (168 to 169 atoms): 1,820 to 3,416 s each on 16 vCPUs (AMD EPYC, Intel Xeon).", "r²SCAN relaxation of the perfect cell in VASP, with core levels (168 atoms): 1,183 s on 16 vCPUs (AMD EPYC).", "r²SCAN single point in VASP, and its Bader charges in critic2, 4 runs (168 to 169 atoms): 544 to 1,092 s each on 16 vCPUs (AMD EPYC).", "r²SCAN single points without a core hole and with each, in VASP, from a semilocal warm-up, 4 runs (168 to 169 atoms): 1,199 to 3,010 s each on 16 vCPUs (AMD EPYC).", "HSE06 single point without a core hole, in VASP, from a semilocal warm-up, 4 runs (168 to 169 atoms): 2,836 to 3,777 s each on 16 vCPUs (AMD EPYC).", "HSE06 single point with a core hole, in VASP, from a semilocal warm-up, 9 runs (168 to 169 atoms): 2,747 to 3,963 s each on 16 vCPUs (AMD EPYC, Intel Xeon).", "PBEsol single points without a core hole and with each, in VASP, from a semilocal warm-up, 4 runs (168 to 169 atoms): 424 to 3,202 s each on 16 vCPUs (AMD EPYC, Intel Xeon).", "PBEsol single point without a core hole, in VASP, from a semilocal warm-up (168 atoms): 293 s on 16 vCPUs (AMD EPYC)."]}